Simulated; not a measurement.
{"step": "In• + H₂ → In–H + H", "site": "a dangling bond on In, backed by two As and one O", "place": "0.3 Å into the InAs from interface 1, the upper cation-terminated (001) face of InAs under HfO₂", "stack": "HfO₂ on In-terminated InAs(001)", "series": ["a molecule that passivates one dangling bond and frees an H atom (at H100, a dangling bond on In, backed by two As and one O) in a stack of HfO₂ on In-terminated InAs(001), by the molecule"], "model": "The clean cell has 227 atoms and is 12.2 × 12.2 Å in the plane. It repeats 16 Å of InAs and 12 Å of amorphous HfO₂, with no vacuum. The cell is a periodic stack of 16 Å of InAs(001), at its own r²SCAN lattice in the plane, and 12 Å of amorphous HfO₂, of about 9.9 g/cm³. The channel's two faces have 35 In–O and 2 In–H bonds. The film has just enough oxygen to close every shell. The learned potentials NEP89 and PET-MAD melted the film and cooled it over about 160 ps, with restraints that kept the faces' chosen bonds, the layers and a small dipole, and kept it from crystallising. It was chosen from several such quenches for a clean gap and a weak field in the channel, in r²SCAN. r²SCAN made and undid 24 defects in it, to let it settle, and relaxed its atoms and its period. A real interface has many local structures, and this is only one model.", "method": "Plane-wave PAW DFT in our DFT code, with waves that fade out about a cutoff of 510 eV and end at 561, the one k-point (¼, ¼, ¼) and 0.01 eV of Gaussian smearing. A model of springs sketched routes for this step, with its possible partners and the sides from which they meet. A learned potential followed those, and proposed 2 routes. The meta-GGA r²SCAN took a single point at each one's top, and relaxed the ends of each, with all atoms free in a fixed lattice. It ran a climbing-image nudged elastic band of five inner images on 1 of them. The screened hybrid HSE06 then relaxed that route's ends and band again. The values in the double range-separated hybrid HISS and the long-range corrected hybrid LC-ωPBE are single points on HSE06's structures. The values in r²SCAN+rVV10 and the GGA RPBE are single points on r²SCAN's structures. The periodic images of each stage's fitted dipole are removed by this study's own model of layered dielectrics. Every functional's start, top and end were solved with a search for lower electronic states. This is one step at one site of one model, and another mechanism can be lower. The energies have no vibrations, tunnelling or temperature.", "known_errors": "Against 10 measured activation energies of H₂'s reaction with dangling bonds and of the H's loss, with zero-point terms, HSE06 was 0.35 eV off on average (16% of their size). That missed our marks, but beat predicting no change between like cases. The others' mean misses were: HISS 0.36 eV (17%), r²SCAN 0.39 eV (18%). At the Si and Ge of a channel, its barriers counted from H₂ in the gas were on average 0.33 eV too low (21%), and its energies to free an H atom 0.48 eV too high (18%). Some of the measured barriers count from H₂ dissolved in the oxide, which could move that first error by 0.1 eV (6%) either way. Those are all in Si, SiGe, SiC or SiO₂, and no other material's, passivant's or step's energy was checked. In 162 cases drawn at random, a wider search from another seed found a top over 0.1 eV lower in r²SCAN for 11, by up to 1.05 eV (65% of its barrier). In 124 cases, VASP's r²SCAN barrier on the same structures differed by 0.01 eV on average (0.9%). A site alone was relaxed once from the clean stack's structure, with no search for lower forms. ", "notes": ["In HSE06 and r²SCAN the H that is given off ends bonded to In87, and not as a free atom.", "In r²SCAN the program warned that an end may lie above its minimum, which would make the barrier from it too low.", "In r²SCAN the path dips at least 0.05 eV under its end on that side of the top, so the barrier from that dip is higher."], "conventions": "The reaction energy is the end's less the start's. Each is this route's own local minimum, with the reactants or the products side by side, and their lowest form can lie well under it. Atoms keep their numbers in the clean stack, but for added ones and the site's own H, which follow those, and z runs across the layers. Each near atom is given in one periodic image, so a bond may cross the cell's edge. An IAO charge is an atom's charge in our DFT code's intrinsic atomic orbitals.", "bonds_in_HSE06": {"broken": ["As76–In87", "H228–H229"], "formed": ["In87–H229", "In88–H228"]}, "barrier_eV": {"HSE06": 1.43, "HISS": 1.48, "LC-ωPBE": 1.42, "r²SCAN": 1.3, "r²SCAN+rVV10": 1.28, "RPBE": 1.35}, "reverse_barrier_eV": {"HSE06": 0.24, "HISS": 0.36, "LC-ωPBE": 0.56, "r²SCAN": 0.15, "r²SCAN+rVV10": 0.15, "RPBE": 0.02}, "reaction_energy_eV": {"HSE06": 1.19, "HISS": 1.12, "LC-ωPBE": 0.86, "r²SCAN": 1.15, "r²SCAN+rVV10": 1.13, "RPBE": 1.34}, "eV over the neutral dangling bond alone and H₂ in the gas": {"start": {"HSE06": 0.23, "HISS": 0.18, "LC-ωPBE": 0.19, "r²SCAN": 0.17, "r²SCAN+rVV10": 0.07, "RPBE": 0.49}, "top": {"HSE06": 1.66, "HISS": 1.66, "LC-ωPBE": 1.61, "r²SCAN": 1.47, "r²SCAN+rVV10": 1.35, "RPBE": 1.84}, "end": {"HSE06": 1.42, "HISS": 1.3, "LC-ωPBE": 1.05, "r²SCAN": 1.32, "r²SCAN+rVV10": 1.2, "RPBE": 1.82}}, "eV over the neutral passivated site alone and a free H atom": {"start": {"HSE06": -1.73, "HISS": -1.65, "LC-ωPBE": -1.46, "r²SCAN": -1.86, "r²SCAN+rVV10": -1.91, "RPBE": -1.82}, "top": {"HSE06": -0.29, "HISS": -0.16, "LC-ωPBE": -0.03, "r²SCAN": -0.56, "r²SCAN+rVV10": -0.64, "RPBE": -0.46}, "end": {"HSE06": -0.53, "HISS": -0.52, "LC-ωPBE": -0.6, "r²SCAN": -0.71, "r²SCAN+rVV10": -0.79, "RPBE": -0.48}}, "reaction_energy_between_the_separated_parts_eV": {"HSE06": 1.95, "HISS": 1.83, "LC-ωPBE": 1.64, "r²SCAN": 2.03, "r²SCAN+rVV10": 1.98, "RPBE": 2.3}, "agreement_of_the_functionals": {"spread_of_the_barrier": "0.20 eV, or 14% of HSE06's barrier", "all_give_the_reaction_energy_one_sign": true}, "paths": {"HSE06": {"distance_along_it_angstrom": [0.0, 0.99, 1.81, 2.77, 3.39, 4.27, 5.39], "uncorrected_energy_eV": [0.0, 0.01, 0.06, 0.01, 0.11, 1.43, 1.19], "lengths_angstrom": {"As76–In87": [2.62, 2.62, 2.62, 2.62, 2.63, 2.76, 3.11], "In87–H229": [2.59, 2.78, 2.64, 2.69, 2.45, 1.88, 1.77], "In88–H228": [2.86, 3.05, 2.74, 2.74, 2.38, 1.77, 1.72], "H228–H229": [0.76, 0.75, 0.75, 0.75, 0.76, 1.7, 3.04]}}, "r²SCAN": {"distance_along_it_angstrom": [0.0, 1.1, 2.1, 3.1, 3.94, 4.84, 5.63], "uncorrected_energy_eV": [0.0, 0.01, 0.03, 0.16, 1.3, 1.09, 1.15], "lengths_angstrom": {"As76–In87": [2.62, 2.62, 2.62, 2.62, 2.73, 2.68, 2.95], "In87–H229": [2.58, 2.81, 2.62, 2.38, 1.83, 1.77, 1.78], "In88–H228": [2.87, 3.11, 2.66, 2.28, 1.76, 1.72, 1.72], "H228–H229": [0.76, 0.75, 0.75, 0.77, 1.69, 2.52, 2.83]}}}, "hydrogen's_vibrations_in_r²SCAN": {"moving_atoms_with_all_others_held": ["H228", "H229"], "harmonic_modes_per_cm": {"start": [128, 341, 470, 524, 608, 4160], "top": ["771i", 440, 549, 589, 1076, 1557], "end": [387, 456, 491, 551, 1495, 1791], "H₂ in the gas": [4437]}, "zero_point_energy_to_add_eV": {"barrier": {"H": -0.125, "D": -0.089}, "top_over_H₂_in_the_gas": {"H": -0.01, "D": -0.01}, "reverse_barrier": {"H": -0.06, "D": -0.042}, "reaction_energy": {"H": -0.066, "D": -0.046}}}, "rates": {"about": "Estimates as (kT/h) exp(−barrier/kT), with any zero-point term above, and with no entropy or tunnelling. They are for atoms that already lie as at that end, so the supply of a reactant isn't in them. A barrier under 0.15 eV has none, nor has a path with no top between its ends, or an end that is held or that lies over a dip. The isotope ratio is from the harmonic partition functions of the modes above. An error of 0.1 eV is a factor of 18 at 125 °C, and of 6 at 400 °C.", "forward at 125 °C": {"log10_per_second": {"HSE06": -3.6, "HISS": -4.2, "LC-ωPBE": -3.5, "r²SCAN": -2.0, "r²SCAN+rVV10": -1.7, "RPBE": -2.6}, "spread_in_decades": 2.5, "rate_over_that_with_D_for_every_moving_H": 4.4}, "forward at 400 °C": {"log10_per_second": {"HSE06": 3.4, "HISS": 3.0, "LC-ωPBE": 3.5, "r²SCAN": 4.3, "r²SCAN+rVV10": 4.5, "RPBE": 4.0}, "spread_in_decades": 1.5, "rate_over_that_with_D_for_every_moving_H": 2.7}, "reverse at 125 °C": {"log10_per_second": {"HSE06": 10.6, "HISS": 9.1, "LC-ωPBE": 6.6}, "spread_in_decades": 4.0, "rate_over_that_with_D_for_every_moving_H": 2.0}, "reverse at 400 °C": {"log10_per_second": {"HSE06": 11.8, "HISS": 10.9, "LC-ωPBE": 9.4}, "spread_in_decades": 2.4, "rate_over_that_with_D_for_every_moving_H": 1.6}}, "electrons_in_HSE06": {"gap of InAs, eV": 0.25, "start": {"iao_charges": {"H228": 0.0, "H229": 0.05, "In88": 0.47}, "hirshfeld_spins": {"In88": 0.37, "As79": 0.1, "As80": 0.08}, "localised orbitals over the valence edge of InAs": [{"eV": 0.59, "spin": "up", "filling": 1.0, "largest_shares": {"In88": 0.29, "As79": 0.13, "As80": 0.08}}]}, "top": {"iao_charges": {"H228": -0.13, "H229": -0.06, "In88": 0.62}, "hirshfeld_spins": {"As76": 0.32, "H229": 0.21, "In87": 0.1, "In88": 0.06}, "localised orbitals over the valence edge of InAs": [{"eV": 0.4, "spin": "down", "filling": 0.0, "largest_shares": {"As76": 0.28, "H229": 0.21, "In87": 0.06, "H228": 0.05}}]}, "end": {"iao_charges": {"H228": -0.17, "H229": -0.13, "In88": 0.59}, "hirshfeld_spins": {"As76": 0.56, "H229": 0.11}, "localised orbitals over the valence edge of InAs": [{"eV": 1.04, "spin": "down", "filling": 0.0, "largest_shares": {"As76": 0.41, "H229": 0.12}}]}}, "ends_in_HSE06": {"start": [{"atom": "H228", "bonds_angstrom": {"H229": 0.757}}, {"atom": "H229", "bonds_angstrom": {"H228": 0.757}}, {"atom": "In88", "bonds_angstrom": {"O91": 2.187, "O95": 2.485, "As80": 2.697, "As79": 2.873}, "bond_angles_degrees": [76.6, 85.0, 100.2, 100.6, 106.8, 173.0]}], "end": [{"atom": "H228", "bonds_angstrom": {"In88": 1.718}}, {"atom": "H229", "bonds_angstrom": {"In87": 1.766}}, {"atom": "In88", "bonds_angstrom": {"H228": 1.718, "O91": 2.169, "As80": 2.63, "As79": 2.787}, "bond_angles_degrees": [95.4, 100.0, 103.8, 106.3, 116.2, 132.1]}]}, "near_atoms_in_HSE06_angstrom": {"start": {"H229": [0.77, -0.21, 0.33], "H228": [0.33, 0.19, -0.14], "In87": [-1.15, -1.84, -0.26], "O99": [-1.07, -1.59, 1.92], "As76": [-2.46, 0.02, -1.56], "O136": [1.75, -1.33, 1.94], "In88": [2.8, 1.6, 0.1], "O97": [-1.58, 2.93, 0.51], "O122": [0.29, 1.02, 3.13], "In71": [-0.77, 1.43, -3.11], "O96": [-2.57, 1.16, 2.1], "Hf117": [0.38, -1.07, 3.27], "As79": [0.97, 2.87, -1.71], "Hf130": [-1.03, 2.48, 2.45], "As77": [0.62, -3.23, -1.6], "As80": [3.88, -0.26, -1.53], "O95": [4.16, 0.51, 1.87], "O198": [0.84, 3.52, 2.78], "Hf163": [3.55, -1.15, 2.79], "O224": [2.32, -0.1, 4.15], "Hf215": [1.94, 2.09, 4.0], "O91": [4.5, 2.96, 0.34], "O182": [3.41, 3.01, 2.88], "Hf154": [5.29, 2.26, 2.05]}, "top, those over 0.1 Å from the start": {"H229": [0.0, 0.0, 0.0], "H228": [1.2, 0.95, 0.74], "In87": [-0.94, -1.62, -0.11], "O99": [-1.08, -1.57, 2.06], "In88": [2.75, 1.43, 0.02], "O122": [0.25, 1.0, 3.25], "As79": [1.05, 2.91, -1.76], "O91": [4.34, 2.88, 0.32]}, "end, those over 0.1 Å from the start": {"H229": [-0.5, -0.1, -0.42], "H228": [1.53, 1.44, 1.24], "In87": [-0.85, -1.8, -0.07], "O99": [-1.04, -1.61, 2.06], "As76": [-2.61, 0.18, -1.7], "In88": [2.68, 1.56, -0.03], "O122": [0.22, 1.0, 3.3], "O91": [4.36, 2.89, 0.32]}}, "run_times": ["r²SCAN relaxation in our DFT code (227 atoms): 196 s on 16 vCPUs (AMD EPYC).", "r²SCAN single point with a search for lower states in our DFT code, 5 runs (226 to 228 atoms): 218 to 639 s each on 32 vCPUs (AMD EPYC, Intel Xeon).", "sketches of the reaction's routes from a model of springs: 4 s on 2 vCPUs (AMD EPYC).", "searches for saddles and their ends with a learned potential, and not DFT (228 atoms): 36 s on one shared H100.", "r²SCAN single point in our DFT code, 2 runs (228 atoms): 90 to 111 s each on 32 vCPUs (AMD EPYC).", "r²SCAN relaxation of a reaction's end in our DFT code, 5 runs (226 to 228 atoms): 188 to 645 s each on 32 vCPUs (AMD EPYC, Intel Xeon).", "r²SCAN elastic band in our DFT code (228 atoms): 2,495 s on 60 vCPUs (AMD EPYC).", "HSE06 relaxation in our DFT code (227 atoms): 31 s on one H200.", "HSE06 single point with a search for lower states in our DFT code, 5 runs (226 to 228 atoms): 70 to 115 s each on one H200.", "HSE06 relaxation of a reaction's end in our DFT code, 3 runs (226 to 228 atoms): 31 to 49 s each on one H200.", "HSE06 elastic band in our DFT code (228 atoms): 525 s on one H200.", "HISS single point with a search for lower states in our DFT code, 5 runs (226 to 228 atoms): 85 to 124 s each on one H200.", "RPBE single point with a search for lower states in our DFT code, 5 runs (226 to 228 atoms): 130 to 527 s each on 32 vCPUs (AMD EPYC, Intel Xeon).", "r²SCAN+rVV10 single point with a search for lower states in our DFT code, 5 runs (226 to 228 atoms): 160 to 405 s each on 32 vCPUs (AMD EPYC, Intel Xeon).", "LC-ωPBE single point with a search for lower states in our DFT code, 5 runs (226 to 228 atoms): 165 to 298 s each on one H200.", "r²SCAN displacements of hydrogen in our DFT code, 3 runs (228 atoms): 755 to 1,046 s each on 32 vCPUs (AMD EPYC, Intel Xeon)."]}